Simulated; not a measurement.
{"material": "amorphous Hf₀.₆Si₀.₄O₂ on InP", "family": "amorphous insulators on silicon, germanium and other cubic channels", "design": {"channel": "InP", "host": "Hf", "guest": "Si", "share": 0.4, "nitrogen": 0}, "what": "one periodic stack of amorphous Hf₀.₆Si₀.₄O₂ and InP(001), with two interfaces", "formula": "Hf30In48O112P40Si20", "method": "A stack is periodic, with two abrupt interfaces on InP(001), and has no native oxide, interlayer, hydrogen or fixed charge. Both of the channel's faces end in In. The insulator has just enough extra anions to take the electrons of the faces' cut bonds. The insulator was melted and quenched between the faces by the learned potential PET-MAD, with every mass set to 25 u, under restraints that keep the channel whole, its back bonds free of anions, the anions apart and the film unpolarised. Then r²SCAN relaxed it for up to about eight steps at one k-point, with the channel's inner planes held, and lined up the two sides by the potentials at their atoms. The insulator's edges are medians over 6 cells of the glass alone, which PET-MAD quenched and r²SCAN relaxed. They are from PBE0 with 1/ε∞ of exact exchange, in one snapshot of PET-MAD's zero-point and 300 K vibrations. The channel's edges are HSE06's at r²SCAN's lattice, with the valence edge raised as spin–orbit coupling raises r²SCAN's. The code is our DFT code, but for the channel's lattice and spin–orbit shift and the glass's ε∞, which are VASP's.", "check_against_measurements": {"summary": "This method failed its check, against internal photoemission from one group on 12 channels and photoemission from seven groups on silicon. Between channels, a change in the insulator's conduction edge over the channel's valence edge was 0.68 eV off (root mean square), where 0.5 was allowed and predicting no change gives 0.70. A change of insulator was 0.69 eV off for electrons, against 0.64, and 0.87 for holes, against 0.92. Without silica, both were about twice as far off as predicting no change. Against internal photoemission, the conduction edges of insulators other than silica lay 0.5 eV too low on silicon, on average, and 0.5 eV too high on germanium. Barriers for holes were 0.7 eV too high on average, and Al₂O₃'s and HfO₂'s on silicon 0.9 to 2.3 eV too high. Nine of the alloy channels weren't compared, SiGe among them. The channel's gap, which the barrier for electrons subtracts, is unchecked, as are the density, the permittivity and the bonds.", "properties": {}}, "caveats": ["The potential feels no long-range field, and it sets where the ions near the interface end up, and so the interface's dipole. Melting eight pairs again in r²SCAN moved their mean barriers by up to 0.7 eV, and the standard errors leave that out.", "A stack has a gap if r²SCAN gives it over 0.3 eV at its one k-point. The others are averaged in, and the mean is unsound if they are the majority.", "By our own rule, a cell is partly crystallised if its cations' strongest Bragg peak is over half a perfect crystal's. Glassy ones have 0.15 to 0.4 of it, and some lie between.", "The hybrid's gaps of these glasses can miss those of real films by about 2 eV either way. Silica's is 9.9 eV against a measured 8.9 (Afanas'ev and Stesmans, 2000)."], "this_stack": {"electron_barrier_ev": 3.546, "hole_barrier_ev": 2.494, "r2scan_gap_at_one_k_point_ev": 1.725}, "mean_of_all_stacks": {"electron_barrier_ev": 3.292, "hole_barrier_ev": 2.752, "percent_with_a_gap": 100.0}, "partly_crystallised": false, "strongest_bragg_peak_of_the_cations": 0.198, "mean_atom_of_the_channel_faces": {"bonds_to_insulator_anions": 2.562, "bonds_to_insulator_cations": 0.188, "bonds_along_the_face": 0.0, "share_with_under_four_bonds": 0.0}, "largest_force_left_ev_angstrom": 0.088, "quench_ps": 13.8, "structure_from_learned_potential": {"lattice_angstrom": [[11.81, 0.0, 0.0], [0.0, 11.81, 0.0], [0.0, 0.0, 33.654]], "sites_fractional": [["In", 0.9759, 0.9907, 0.4364], ["In", 0.28, 0.279, 0.4284], ["In", 0.0001, 0.5118, 0.4321], ["In", 0.2468, 0.7626, 0.446], ["In", 0.4843, 0.992, 0.4437], ["In", 0.7666, 0.2361, 0.4443], ["In", 0.5245, 0.5333, 0.4348], ["In", 0.7459, 0.7672, 0.4275], ["P", 0.1282, 0.3838, 0.3926], ["P", 0.3856, 0.1254, 0.3926], ["P", 0.1224, 0.8757, 0.3972], ["P", 0.3735, 0.6404, 0.397], ["P", 0.6349, 0.3727, 0.4003], ["P", 0.8758, 0.1276, 0.3914], ["P", 0.6091, 0.8877, 0.3913], ["P", 0.8734, 0.6337, 0.3911], ["In", 0.0037, 0.2536, 0.3499], ["In", 0.2504, 0.0016, 0.3521], ["In", 0.0061, 0.7553, 0.3497], ["In", 0.2575, 0.5095, 0.3508], ["In", 0.509, 0.256, 0.3515], ["In", 0.7483, 0.0023, 0.3495], ["In", 0.4972, 0.7512, 0.3493], ["In", 0.7487, 0.4959, 0.3514], ["P", 0.125, 0.125, 0.307], ["P", 0.375, 0.375, 0.307], ["P", 0.125, 0.625, 0.307], ["P", 0.375, 0.875, 0.307], ["P", 0.625, 0.125, 0.307], ["P", 0.875, 0.375, 0.307], ["P", 0.625, 0.625, 0.307], ["P", 0.875, 0.875, 0.307], ["In", 0.0, 0.0, 0.2632], ["In", 0.25, 0.25, 0.2632], ["In", 0.0, 0.5, 0.2632], ["In", 0.25, 0.75, 0.2632], ["In", 0.5, 0.0, 0.2632], ["In", 0.75, 0.25, 0.2632], ["In", 0.5, 0.5, 0.2632], ["In", 0.75, 0.75, 0.2632], ["P", 0.125, 0.375, 0.2193], ["P", 0.375, 0.125, 0.2193], ["P", 0.125, 0.875, 0.2193], ["P", 0.375, 0.625, 0.2193], ["P", 0.625, 0.375, 0.2193], ["P", 0.875, 0.125, 0.2193], ["P", 0.625, 0.875, 0.2193], ["P", 0.875, 0.625, 0.2193], ["In", 0.0, 0.25, 0.1755], ["In", 0.25, 0.0, 0.1755], ["In", 0.0, 0.75, 0.1755], ["In", 0.25, 0.5, 0.1755], ["In", 0.5, 0.25, 0.1755], ["In", 0.75, 0.0, 0.1755], ["In", 0.5, 0.75, 0.1755], ["In", 0.75, 0.5, 0.1755], ["P", 0.125, 0.125, 0.1316], ["P", 0.375, 0.375, 0.1316], ["P", 0.125, 0.625, 0.1316], ["P", 0.375, 0.875, 0.1316], ["P", 0.625, 0.125, 0.1316], ["P", 0.875, 0.375, 0.1316], ["P", 0.625, 0.625, 0.1316], ["P", 0.875, 0.875, 0.1316], ["In", 0.0051, 0.9977, 0.0878], ["In", 0.2585, 0.2431, 0.0858], ["In", 0.9999, 0.4995, 0.0852], ["In", 0.2519, 0.7465, 0.088], ["In", 0.5, 0.006, 0.0881], ["In", 0.7528, 0.2496, 0.0845], ["In", 0.5085, 0.4916, 0.0886], ["In", 0.7548, 0.7486, 0.0884], ["P", 0.1281, 0.3668, 0.0426], ["P", 0.3939, 0.129, 0.0395], ["P", 0.1412, 0.8795, 0.0435], ["P", 0.3852, 0.6222, 0.0464], ["P", 0.6251, 0.3798, 0.0397], ["P", 0.8977, 0.1317, 0.0436], ["P", 0.639, 0.8876, 0.0472], ["P", 0.8856, 0.6416, 0.0406], ["In", 0.0576, 0.2205, 0.9907], ["In", 0.2574, 0.0102, 0.9948], ["In", 0.0068, 0.7817, 0.997], ["In", 0.2638, 0.4918, 0.0048], ["In", 0.5061, 0.2587, 0.9847], ["In", 0.7834, 0.9933, 0.0026], ["In", 0.5001, 0.7683, 0.0103], ["In", 0.7364, 0.5345, 0.0007], ["Si", 0.0728, 0.6166, 0.5092], ["O", 0.9227, 0.1583, 0.5855], ["O", 0.5228, 0.2829, 0.6363], ["O", 0.1844, 0.5813, 0.5333], ["O", 0.1764, 0.6123, 0.9747], ["O", 0.5566, 0.0162, 0.7714], ["Hf", 0.2712, 0.1796, 0.5965], ["O", 0.9393, 0.6677, 0.8655], ["Hf", 0.9177, 0.8308, 0.5609], ["O", 0.827, 0.848, 0.6096], ["O", 0.9805, 0.5108, 0.5003], ["Si", 0.4996, 0.6681, 0.7594], ["Si", 0.0157, 0.6671, 0.7509], ["O", 0.7821, 0.3953, 0.5254], ["O", 0.4909, 0.3259, 0.8384], ["O", 0.3672, 0.1205, 0.645], ["O", 0.555, 0.9074, 0.8387], ["Hf", 0.8792, 0.9398, 0.7594], ["O", 0.1562, 0.1372, 0.552], ["Si", 0.4439, 0.388, 0.4999], ["Si", 0.2001, 0.8989, 0.5902], ["Hf", 0.5443, 0.1246, 0.6094], ["Hf", 0.6372, 0.0507, 0.9249], ["Hf", 0.775, 0.2987, 0.9422], ["Hf", 0.7051, 0.0488, 0.6798], ["Hf", 0.2353, 0.0605, 0.5021], ["O", 0.4158, 0.4313, 0.7258], ["Hf", 0.8262, 0.4256, 0.6542], ["O", 0.6402, 0.6804, 0.977], ["O", 0.523, 0.2759, 0.5021], ["O", 0.0039, 0.0108, 0.7254], ["O", 0.8363, 0.1319, 0.4903], ["Si", 0.6027, 0.9003, 0.7928], ["O", 0.8837, 0.5811, 0.6434], ["O", 0.1464, 0.573, 0.895], ["Hf", 0.1117, 0.2637, 0.8794], ["O", 0.5048, 0.4966, 0.6511], ["O", 0.3609, 0.4092, 0.5373], ["O", 0.7941, 0.3058, 0.885], ["O", 0.2783, 0.3334, 0.6123], ["O", 0.1622, 0.712, 0.825], ["O", 0.6199, 0.0977, 0.4739], ["O", 0.8912, 0.9803, 0.5363], ["Si", 0.9037, 0.393, 0.5032], ["O", 0.7114, 0.5861, 0.5513], ["Hf", 0.4364, 0.397, 0.6009], ["O", 0.3017, 0.2649, 0.8979], ["Hf", 0.2363, 0.7948, 0.7846], ["O", 0.6977, 0.4193, 0.6894], ["Hf", 0.2623, 0.5236, 0.7345], ["O", 0.9619, 0.8002, 0.6664], ["O", 0.0809, 0.0389, 0.9757], ["O", 0.1088, 0.6413, 0.4622], ["O", 0.332, 0.7312, 0.4995], ["O", 0.2795, 0.7953, 0.6056], ["O", 0.5739, 0.9861, 0.6463], ["O", 0.3593, 0.6764, 0.7595], ["O", 0.0865, 0.3967, 0.8382], ["O", 0.5703, 0.3117, 0.7558], ["O", 0.2618, 0.9369, 0.548], ["O", 0.8776, 0.3789, 0.4555], ["O", 0.2494, 0.5259, 0.6775], ["Hf", 0.0633, 0.5822, 0.842], ["Si", 0.2665, 0.288, 0.9442], ["Hf", 0.4705, 0.4108, 0.789], ["O", 0.4054, 0.0795, 0.846], ["O", 0.0455, 0.7391, 0.9364], ["O", 0.7443, 0.7438, 0.9086], ["Hf", 0.1572, 0.3224, 0.7873], ["O", 0.6048, 0.178, 0.6998], ["Hf", 0.4721, 0.844, 0.6323], ["O", 0.7714, 0.0703, 0.7341], ["O", 0.1606, 0.9633, 0.7791], ["O", 0.3983, 0.9138, 0.8951], ["Hf", 0.6438, 0.1555, 0.7616], ["O", 0.8052, 0.044, 0.9021], ["O", 0.5443, 0.633, 0.7147], ["O", 0.0715, 0.0409, 0.4855], ["O", 0.7081, 0.131, 0.9698], ["O", 0.4295, 0.0617, 0.5083], ["Hf", 0.4632, 0.2056, 0.8775], ["O", 0.4214, 0.197, 0.573], ["O", 0.978, 0.6131, 0.7082], ["Si", 0.5145, 0.6282, 0.6677], ["O", 0.2549, 0.2065, 0.4808], ["Hf", 0.5477, 0.3517, 0.6944], ["O", 0.0686, 0.8798, 0.5823], ["O", 0.5712, 0.8808, 0.4959], ["O", 0.9338, 0.201, 0.9456], ["O", 0.131, 0.4266, 0.7426], ["O", 0.3222, 0.9278, 0.4676], ["O", 0.7657, 0.4135, 0.602], ["O", 0.759, 0.8157, 0.5289], ["Si", 0.8599, 0.1573, 0.6269], ["O", 0.3544, 0.5585, 0.5932], ["O", 0.1353, 0.3309, 0.9367], ["O", 0.6482, 0.6565, 0.4619], ["O", 0.7373, 0.8958, 0.7899], ["O", 0.1312, 0.1822, 0.7546], ["O", 0.3696, 0.911, 0.6727], ["O", 0.4957, 0.5221, 0.4983], ["O", 0.6102, 0.3253, 0.9419], ["Si", 0.3877, 0.8126, 0.927], ["Si", 0.4241, 0.9443, 0.8487], ["Si", 0.1645, 0.6604, 0.9304], ["O", 0.383, 0.8658, 0.9723], ["O", 0.471, 0.9326, 0.5812], ["Si", 0.2927, 0.0182, 0.6653], ["O", 0.8213, 0.9103, 0.4564], ["O", 0.9373, 0.0213, 0.806], ["O", 0.4868, 0.1337, 0.9347], ["Hf", 0.4205, 0.8718, 0.527], ["O", 0.9964, 0.7141, 0.528], ["O", 0.2729, 0.7418, 0.9193], ["Si", 0.541, 0.1433, 0.5133], ["O", 0.3532, 0.3746, 0.967], ["O", 0.4868, 0.7167, 0.548], ["Si", 0.8627, 0.8855, 0.6537], ["O", 0.8774, 0.032, 0.6509], ["O", 0.174, 0.1882, 0.83], ["O", 0.7482, 0.2002, 0.8024], ["O", 0.9921, 0.9228, 0.8787], ["O", 0.5745, 0.4134, 0.565], ["Hf", 0.0745, 0.0412, 0.8373], ["O", 0.1554, 0.682, 0.7439], ["O", 0.6199, 0.107, 0.551], ["O", 0.8283, 0.441, 0.9625], ["O", 0.9963, 0.5814, 0.7871], ["O", 0.8903, 0.2664, 0.6536], ["O", 0.5869, 0.7189, 0.6414], ["O", 0.6323, 0.8951, 0.9487], ["O", 0.393, 0.696, 0.6616], ["O", 0.7677, 0.8883, 0.6881], ["Si", 0.6362, 0.7603, 0.9367], ["O", 0.5318, 0.5662, 0.7893], ["Hf", 0.9087, 0.7887, 0.9014], ["O", 0.3924, 0.3937, 0.4547], ["Hf", 0.3552, 0.5919, 0.5348], ["Hf", 0.9818, 0.1344, 0.5314], ["O", 0.8983, 0.8967, 0.9604], ["O", 0.2175, 0.0428, 0.7036], ["O", 0.6239, 0.1346, 0.8725], ["Hf", 0.9796, 0.0428, 0.9271], ["O", 0.5037, 0.736, 0.922], ["O", 0.1216, 0.0905, 0.8965], ["Si", 0.7052, 0.4526, 0.5616], ["Si", 0.1251, 0.0518, 0.7406], ["Hf", 0.7433, 0.9815, 0.5036], ["O", 0.9866, 0.2967, 0.5187], ["O", 0.2999, 0.4144, 0.7907], ["O", 0.2104, 0.0052, 0.6234], ["Hf", 0.7972, 0.1654, 0.8559], ["O", 0.7185, 0.1465, 0.6263], ["O", 0.3444, 0.8739, 0.8191], ["O", 0.9708, 0.1765, 0.8587], ["O", 0.9585, 0.7895, 0.7584], ["O", 0.2475, 0.1801, 0.9726], ["Si", 0.9787, 0.6619, 0.6632], ["Hf", 0.2541, 0.6323, 0.6344], ["O", 0.549, 0.7899, 0.7708], ["O", 0.0896, 0.6529, 0.6354], ["Hf", 0.6372, 0.7022, 0.5195]]}, "structure_after_r2scan": {"lattice_angstrom": [[11.81, 0.0, 0.0], [0.0, 11.81, 0.0], [0.0, 0.0, 33.654]], "sites_fractional": [["In", 0.9602, 0.9796, 0.4377], ["In", 0.2713, 0.272, 0.4278], ["In", 0.9918, 0.5006, 0.4346], ["In", 0.2341, 0.7525, 0.4469], ["In", 0.4699, 0.9811, 0.444], ["In", 0.7566, 0.2299, 0.4457], ["In", 0.5129, 0.5269, 0.437], ["In", 0.7346, 0.7568, 0.43], ["P", 0.1213, 0.3812, 0.3924], ["P", 0.3802, 0.1199, 0.3929], ["P", 0.1131, 0.8708, 0.3983], ["P", 0.3668, 0.6367, 0.3977], ["P", 0.628, 0.3697, 0.4018], ["P", 0.8687, 0.1235, 0.3929], ["P", 0.6031, 0.8818, 0.3925], ["P", 0.8679, 0.6275, 0.3935], ["In", 0.9983, 0.2481, 0.3503], ["In", 0.2445, 0.9963, 0.3524], ["In", 0.9998, 0.7491, 0.3503], ["In", 0.2536, 0.5058, 0.3508], ["In", 0.5053, 0.2521, 0.352], ["In", 0.7434, 0.9974, 0.3502], ["In", 0.4929, 0.7466, 0.3495], ["In", 0.7446, 0.4919, 0.352], ["P", 0.125, 0.125, 0.307], ["P", 0.375, 0.375, 0.307], ["P", 0.125, 0.625, 0.307], ["P", 0.375, 0.875, 0.307], ["P", 0.625, 0.125, 0.307], ["P", 0.875, 0.375, 0.307], ["P", 0.625, 0.625, 0.307], ["P", 0.875, 0.875, 0.307], ["In", 0.0, 0.0, 0.2632], ["In", 0.25, 0.25, 0.2632], ["In", 0.0, 0.5, 0.2632], ["In", 0.25, 0.75, 0.2632], ["In", 0.5, 0.0, 0.2632], ["In", 0.75, 0.25, 0.2632], ["In", 0.5, 0.5, 0.2632], ["In", 0.75, 0.75, 0.2632], ["P", 0.125, 0.375, 0.2193], ["P", 0.375, 0.125, 0.2193], ["P", 0.125, 0.875, 0.2193], ["P", 0.375, 0.625, 0.2193], ["P", 0.625, 0.375, 0.2193], ["P", 0.875, 0.125, 0.2193], ["P", 0.625, 0.875, 0.2193], ["P", 0.875, 0.625, 0.2193], ["In", 0.0, 0.25, 0.1755], ["In", 0.25, 0.0, 0.1755], ["In", 0.0, 0.75, 0.1755], ["In", 0.25, 0.5, 0.1755], ["In", 0.5, 0.25, 0.1755], ["In", 0.75, 0.0, 0.1755], ["In", 0.5, 0.75, 0.1755], ["In", 0.75, 0.5, 0.1755], ["P", 0.125, 0.125, 0.1316], ["P", 0.375, 0.375, 0.1316], ["P", 0.125, 0.625, 0.1316], ["P", 0.375, 0.875, 0.1316], ["P", 0.625, 0.125, 0.1316], ["P", 0.875, 0.375, 0.1316], ["P", 0.625, 0.625, 0.1316], ["P", 0.875, 0.875, 0.1316], ["In", 0.005, 0.9967, 0.0878], ["In", 0.2583, 0.2414, 0.0856], ["In", 0.0003, 0.4975, 0.085], ["In", 0.2521, 0.7444, 0.0879], ["In", 0.5002, 0.0052, 0.0882], ["In", 0.7507, 0.2507, 0.0852], ["In", 0.5071, 0.4925, 0.089], ["In", 0.7547, 0.7463, 0.0883], ["P", 0.122, 0.3585, 0.0428], ["P", 0.3861, 0.1194, 0.0393], ["P", 0.1334, 0.8707, 0.0437], ["P", 0.3797, 0.6161, 0.0457], ["P", 0.6162, 0.3714, 0.0415], ["P", 0.8926, 0.1294, 0.0443], ["P", 0.6343, 0.8821, 0.0473], ["P", 0.878, 0.6322, 0.0406], ["In", 0.0469, 0.2093, 0.991], ["In", 0.246, 0.9977, 0.9951], ["In", 0.9953, 0.7726, 0.998], ["In", 0.2577, 0.4818, 0.0048], ["In", 0.4938, 0.246, 0.9857], ["In", 0.778, 0.9892, 0.0043], ["In", 0.4946, 0.7634, 0.0101], ["In", 0.7276, 0.5203, 0.0017], ["Si", 0.0558, 0.6092, 0.5118], ["O", 0.911, 0.135, 0.5894], ["O", 0.5027, 0.2598, 0.6368], ["O", 0.1648, 0.5821, 0.5388], ["O", 0.1586, 0.598, 0.977], ["O", 0.5417, 0.9928, 0.7741], ["Hf", 0.2502, 0.1644, 0.5984], ["O", 0.9257, 0.6483, 0.8666], ["Hf", 0.8938, 0.8186, 0.5617], ["O", 0.8077, 0.8225, 0.6116], ["O", 0.9697, 0.4988, 0.5041], ["Si", 0.4808, 0.6445, 0.7589], ["Si", 0.9961, 0.6399, 0.7523], ["O", 0.7606, 0.3945, 0.524], ["O", 0.4713, 0.3017, 0.8381], ["O", 0.345, 0.1005, 0.6462], ["O", 0.538, 0.8781, 0.8399], ["Hf", 0.8592, 0.9123, 0.7596], ["O", 0.1392, 0.1264, 0.5524], ["Si", 0.4283, 0.3815, 0.5014], ["Si", 0.1776, 0.8806, 0.5901], ["Hf", 0.521, 0.0984, 0.6092], ["Hf", 0.6242, 0.0362, 0.9259], ["Hf", 0.7661, 0.2858, 0.9438], ["Hf", 0.682, 0.0208, 0.6802], ["Hf", 0.2134, 0.0518, 0.5022], ["O", 0.3966, 0.4068, 0.7261], ["Hf", 0.804, 0.4002, 0.6539], ["O", 0.6314, 0.6693, 0.9786], ["O", 0.5041, 0.2671, 0.5035], ["O", 0.9851, 0.9801, 0.7254], ["O", 0.8157, 0.1234, 0.4927], ["Si", 0.5859, 0.8738, 0.7938], ["O", 0.8608, 0.5566, 0.6454], ["O", 0.1276, 0.5528, 0.8974], ["Hf", 0.0977, 0.2427, 0.8797], ["O", 0.484, 0.474, 0.652], ["O", 0.3398, 0.4, 0.5373], ["O", 0.7778, 0.2903, 0.8862], ["O", 0.2576, 0.3176, 0.6139], ["O", 0.148, 0.6844, 0.8256], ["O", 0.5988, 0.0871, 0.4752], ["O", 0.8648, 0.9711, 0.5397], ["Si", 0.888, 0.3849, 0.506], ["O", 0.685, 0.5773, 0.555], ["Hf", 0.4172, 0.376, 0.6015], ["O", 0.2875, 0.2447, 0.8983], ["Hf", 0.2193, 0.768, 0.7845], ["O", 0.6775, 0.3925, 0.6896], ["Hf", 0.2424, 0.498, 0.7341], ["O", 0.9416, 0.7747, 0.6693], ["O", 0.0679, 0.0253, 0.9766], ["O", 0.0976, 0.6297, 0.4653], ["O", 0.3185, 0.72, 0.5004], ["O", 0.2587, 0.7763, 0.6048], ["O", 0.5509, 0.9597, 0.6471], ["O", 0.3404, 0.6512, 0.7594], ["O", 0.0717, 0.3744, 0.839], ["O", 0.5513, 0.2864, 0.7558], ["O", 0.2366, 0.9214, 0.5479], ["O", 0.8726, 0.3671, 0.4579], ["O", 0.23, 0.5034, 0.6773], ["Hf", 0.0477, 0.5586, 0.8432], ["Si", 0.2537, 0.2733, 0.9443], ["Hf", 0.4522, 0.3868, 0.7883], ["O", 0.3881, 0.0514, 0.845], ["O", 0.0288, 0.7233, 0.9375], ["O", 0.7294, 0.7273, 0.9094], ["Hf", 0.1369, 0.2972, 0.7874], ["O", 0.5849, 0.1511, 0.7004], ["Hf", 0.4473, 0.8221, 0.6302], ["O", 0.7514, 0.043, 0.7346], ["O", 0.1429, 0.9359, 0.7793], ["O", 0.381, 0.8919, 0.8956], ["Hf", 0.6275, 0.1313, 0.7619], ["O", 0.79, 0.032, 0.9037], ["O", 0.5245, 0.6121, 0.7141], ["O", 0.0485, 0.0231, 0.489], ["O", 0.6932, 0.1185, 0.9713], ["O", 0.4049, 0.0568, 0.5098], ["Hf", 0.4433, 0.1795, 0.8756], ["O", 0.3996, 0.1856, 0.5747], ["O", 0.9582, 0.5863, 0.7098], ["Si", 0.4918, 0.6068, 0.6673], ["O", 0.2189, 0.193, 0.4767], ["Hf", 0.5275, 0.3258, 0.6943], ["O", 0.0454, 0.8613, 0.584], ["O", 0.5499, 0.872, 0.4975], ["O", 0.9202, 0.1845, 0.9469], ["O", 0.1123, 0.4, 0.7426], ["O", 0.307, 0.9177, 0.4691], ["O", 0.7467, 0.3938, 0.601], ["O", 0.735, 0.8058, 0.5309], ["Si", 0.8395, 0.1309, 0.629], ["O", 0.3389, 0.5407, 0.5947], ["O", 0.1217, 0.3132, 0.9372], ["O", 0.6333, 0.6496, 0.4648], ["O", 0.7203, 0.866, 0.7914], ["O", 0.1058, 0.1524, 0.7571], ["O", 0.3467, 0.8873, 0.6715], ["O", 0.4797, 0.5162, 0.5007], ["O", 0.6056, 0.3227, 0.9489], ["Si", 0.3713, 0.793, 0.9283], ["Si", 0.4073, 0.9162, 0.8487], ["Si", 0.1464, 0.6422, 0.932], ["O", 0.3682, 0.8512, 0.9731], ["O", 0.4449, 0.9317, 0.5825], ["Si", 0.2708, 0.996, 0.6653], ["O", 0.8059, 0.9015, 0.459], ["O", 0.9185, 0.995, 0.8058], ["O", 0.4757, 0.1256, 0.9347], ["Hf", 0.3978, 0.8653, 0.5273], ["O", 0.9722, 0.7057, 0.5273], ["O", 0.256, 0.7227, 0.9214], ["Si", 0.5195, 0.1338, 0.5139], ["O", 0.3405, 0.3615, 0.9665], ["O", 0.4642, 0.7135, 0.5527], ["Si", 0.8432, 0.8597, 0.6558], ["O", 0.8565, 0.0057, 0.6529], ["O", 0.16, 0.1662, 0.8312], ["O", 0.7318, 0.1807, 0.8023], ["O", 0.9753, 0.9047, 0.8793], ["O", 0.5543, 0.3991, 0.5654], ["Hf", 0.0541, 0.0208, 0.8371], ["O", 0.1358, 0.6543, 0.7451], ["O", 0.5979, 0.0939, 0.5513], ["O", 0.8273, 0.4225, 0.9666], ["O", 0.9783, 0.5545, 0.7888], ["O", 0.8659, 0.2404, 0.6561], ["O", 0.562, 0.6974, 0.6403], ["O", 0.6128, 0.8792, 0.9483], ["O", 0.3697, 0.6748, 0.6624], ["O", 0.7477, 0.8619, 0.6902], ["Si", 0.621, 0.7439, 0.9371], ["O", 0.513, 0.5421, 0.7887], ["Hf", 0.8938, 0.7697, 0.9014], ["O", 0.3791, 0.387, 0.456], ["Hf", 0.336, 0.5829, 0.5374], ["Hf", 0.9611, 0.1217, 0.5338], ["O", 0.8847, 0.8857, 0.9625], ["O", 0.1979, 0.0204, 0.7042], ["O", 0.6072, 0.1151, 0.8727], ["Hf", 0.9646, 0.0263, 0.9281], ["O", 0.4872, 0.7154, 0.9247], ["O", 0.1049, 0.0716, 0.8971], ["Si", 0.684, 0.4416, 0.562], ["Si", 0.1049, 0.0236, 0.741], ["Hf", 0.7218, 0.9724, 0.505], ["O", 0.9602, 0.2865, 0.5257], ["O", 0.2812, 0.3851, 0.7906], ["O", 0.1885, 0.9851, 0.6237], ["Hf", 0.7792, 0.1516, 0.8564], ["O", 0.6984, 0.118, 0.6267], ["O", 0.3271, 0.8441, 0.82], ["O", 0.9538, 0.1561, 0.8583], ["O", 0.9388, 0.7619, 0.7603], ["O", 0.2371, 0.1682, 0.9744], ["Si", 0.9569, 0.6364, 0.6649], ["Hf", 0.2324, 0.6109, 0.6346], ["O", 0.5291, 0.7666, 0.7709], ["O", 0.0676, 0.6289, 0.637], ["Hf", 0.6137, 0.693, 0.5222]]}, "definitions": "The barrier for holes is the channel's valence edge less the insulator's, and that for electrons is the insulator's conduction edge less the channel's. By our own rule, the glass's valence edge passes over one filled level for every 20 anions, which in oxides usually puts it 0.2 to 0.7 eV under the highest, and with nitrogen can put it further. Its conduction edge passes over up to as many empty levels that are spread over fewer than ten atoms.", "run_times": ["r²SCAN and HSE06 on the channel's crystal in our DFT code (8 atoms): 28 s on 16 vCPUs (AMD EPYC).", "melt, quench and vibrations of the glass with PET-MAD, 6 runs (105 atoms): 1,187 to 1,259 s each on 4 vCPUs (Intel Xeon).", "r²SCAN relaxation of the glass in our DFT code, 6 runs (105 atoms): 178 to 429 s each on 16 vCPUs (AMD EPYC, Intel Xeon).", "levels of the glass in our DFT code, once with HSE06 and twice with dielectric-dependent PBE0, 6 runs (105 atoms): 356 to 573 s each on 16 vCPUs (AMD EPYC, Intel Xeon).", "melt and quench of the insulator on the channel with PET-MAD, 10 runs (250 atoms): 572 to 1,605 s each on 16 vCPUs (AMD EPYC, Intel Xeon).", "r²SCAN relaxation of the stack in our DFT code, 10 runs (250 atoms): 247 to 760 s each on 16 vCPUs (AMD EPYC, Intel Xeon)."]}